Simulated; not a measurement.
{"formula": "Na2BaV2O7", "space_group": "R32", "property": "effective masses", "method": {"name": "r²SCAN without spin–orbit coupling or phonons, as the bare bands' conductivity masses, averaged over each edge's carriers at 300 K", "program": "The DFT code and BoltzTraP2 26.3.1"}, "notes": ["A carrier's mass is the harmonic mean over directions.", "The distance to the next band is the least at one k-point, among the states within 0.1 eV of the edge.", "Coordinates of k are in the reciprocal axes of the conventional cell.", "The remaining notes are on the crystal's structure and ground state.", "In a chromate or an alkali metal's vanadate, the gap in r²SCAN can be too wide, as four were by 15 to 23% in our tests."], "caution": "Some of these results are doubtful; see the notes after them.", "structure": {"cell": {"a": 5.831, "c": 23.851}, "sites": [["Na", "6c", 0, 0, 0.2392], ["Ba", "3a", 0, 0, 0], ["V", "6c", 0, 0, 0.425], ["O", "3b", 0, 0, 0.5], ["O", "18f", 0.0013, 0.2748, 0.5976]], "relaxed_in": "r²SCAN", "starting_structure": "a calculated one from the Alexandria database"}, "values": {"electron_mass_mₑ": 8.2, "electron_masses_by_direction_mₑ": {"in the ab plane": 20, "along c": 3.7}, "electron_density_of_states_mass_mₑ": 13, "effective_density_of_conduction_states_at_300_K_per_cm3": 1.2e+21, "conduction_bottom_at": "near k = (0, 0, 0.2)", "distance_to_the_next_conduction_band_eV": 0.0, "hole_mass_mₑ": 9.0, "hole_masses_by_direction_mₑ": {"in the ab plane": 11, "along c": 6.3}, "hole_density_of_states_mass_mₑ": 13, "effective_density_of_valence_states_at_300_K_per_cm3": 1.2e+21, "valence_top_at": "zone-boundary point k = (0.5, 0, 0.5)", "distance_to_the_next_valence_band_eV": 0.02}, "ground_state": {"method": "r²SCAN", "program": "dft", "energy_above_hull_meV_per_atom": 80, "magnetic_order": "none"}, "notes_on_the_results": {"on_the_method": {"known_error": "We have no test on bands as narrow as its electrons' and holes', whose masses depend strongly on the functional, and whose real carriers often hop as small polarons."}}, "run_times": {"this_property": ["r²SCAN single point with band energies, 2 runs (12 atoms, 49 k-points): 15 s (bands at 32 k-points) and 15 s (bands at 28 k-points) on 4 vCPUs (Intel Xeon).", "r²SCAN single point with band energies, 3 runs (12 atoms, 49 k-points): from 17 s (bands at 198 k-points) to 45 s (bands at 320 k-points) on 16 vCPUs (Intel Xeon), summing to 97 s.", "BoltzTraP2, band interpolation and Boltzmann transport (12 atoms, 6 bands, 222 irreducible k-points): 4 s on 4 vCPUs (AMD EPYC).", "Together these used 28 vCPU-minutes."]}}